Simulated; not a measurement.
{"formula": "La2Ti2SiO9", "space_group": "C2/m", "property": "point defect", "of": {"defect": "Si vacancy"}, "method": {"name": "HSE06 supercell at one k-point, with the atoms held where r²SCAN left them after a search in PBEsol, and corrected for its size", "program": "VASP 6.6.1, with our DFT code for the band gap and the permittivities, and pydefect 0.10.1 for the correction"}, "notes": ["Charges from +4 to −4 were calculated, in a supercell of 84 atoms whose images lie 9.6 Å apart. There, at one mean-value k-point, away from Γ, VASP relaxed 63 defect structures with PBEsol, and then, with r²SCAN, the best at each charge that the defect held. A relaxation stops, often at its first step in the second functional, once it is predicted to gain under 4 meV more in the first or 8 meV in the second, and that gain is counted. One that runs out of steps may have up to 50 meV left. The size correction (after Kumagai and Oba) uses a static permittivity of 26 to 40 by axis.", "At a charge of −2 or above, the vacancy's holes can bond the anions around it in many ways. So further starting structures brought those anions together, or moved one towards the empty site. The most promising new structures, if any, were also relaxed in r²SCAN, and count where it finds them clearly lower. A still lower one isn't ruled out.", "Each charge's spin was chosen at a k-point that splits degenerate levels, and in PBEsol unless another came close there, so a higher one may be the true one. Only the nearest neighbours are listed, so longer bonds may be left out.", "The remaining notes are on the crystal's structure and ground state.", "In a wide-gap oxide of Ti, V, Nb, Ta, Mo or W, the gap in r²SCAN is typically 0 to 15% below the measured edge of absorption, by our tests."], "caution": "Some of these results are doubtful; see the notes after them.", "structure": {"cell": {"a": 17.025, "b": 5.744, "c": 7.66, "beta": 111.09}, "sites": [["La", "4i", 0.1057, 0, 0.6947], ["La", "4i", 0.2114, 0, 0.3042], ["Ti", "4g", 0, 0.2412, 0], ["Ti", "4i", 0.4187, 0, 0.5523], ["Si", "4i", 0.3382, 0, 0.0208], ["O", "4h", 0, 0.2783, 0.5], ["O", "4i", 0.0242, 0, 0.1779], ["O", "4i", 0.2451, 0, 0.8695], ["O", "4i", 0.3463, 0, 0.2368], ["O", "4i", 0.4726, 0, 0.814], ["O", "8j", 0.1169, 0.2576, 0.0126], ["O", "8j", 0.1605, 0.2604, 0.4819]], "relaxed_in": "r²SCAN", "starting_structure": "a measured one from the Crystallography Open Database"}, "values": {"host_band_gap_eV": 4.25, "stable_charges": null, "transition_levels": [{"charges": "+3/+2", "above_valence_band_eV": 1.03, "below_conduction_band_eV": 3.23}, {"charges": "+2/+1", "above_valence_band_eV": 1.53, "below_conduction_band_eV": 2.72}, {"charges": "+1/0", "above_valence_band_eV": 1.74, "below_conduction_band_eV": 2.51}, {"charges": "0/-1", "above_valence_band_eV": 1.93, "below_conduction_band_eV": 2.32}, {"charges": "-1/-4", "above_valence_band_eV": null, "below_conduction_band_eV": null}]}, "ground_state": {"method": "r²SCAN", "program": "our DFT code", "energy_above_hull_meV_per_atom": 0, "magnetic_order": "none"}, "notes_on_the_results": {"notes": ["VASP then ran HSE06 on nine of the defect's structures and on the perfect cell, with the atoms held. Those are the states that were stable in r²SCAN or might become so, and the hybrid hasn't tested any other charge. The valence-band top is the perfect cell's highest level, moved by r²SCAN's step from its k-point to the true top, and the gap of 4.3 eV is HSE06's by our DFT code.", "The study in r²SCAN has these doubts. The closed shell at a charge of −2 came out unstable beside a stable open one, from whose structure it wasn't started. So a lower form or spin of it may have been missed, and its energy and levels aren't settled. That charge may be the lowest in mid-gap, so the energy there isn't settled. With the Fermi level at the conduction-band bottom, Ti on Si's site and a distant vacancy of Ti together cost 0.9 eV less, so there this vacancy may turn into such a pair. The hybrid ran only on its structures, so a level beside a charge of −2 isn't settled here either.", "As the Fermi level rises through the gap, the defect's charge seems to go from +3 to +2, then +1, then 0, then −1, then −4. (+3/+2) lies 1.03 eV above the valence-band top and 3.23 eV below the conduction-band bottom. (+2/+1) lies 1.53 eV above the valence-band top and 2.72 eV below the conduction-band bottom. (+1/0) lies 1.74 eV above the valence-band top and 2.51 eV below the conduction-band bottom. (0/−1) lies 1.93 eV above the valence-band top and 2.32 eV below the conduction-band bottom. (−1/−4) isn't settled, and came out 2.77 eV above the valence-band top and 1.49 eV below the conduction-band bottom. It takes more than one electron at once (negative U), and there the charge −2 lies 0.20 eV higher and −3 lies 0.14 eV higher.", "Counting from the valence-band top, the study from r²SCAN's energies, in the same gap, has (+4/+3) at 0.17 eV; (+3/+2) at 0.94 eV; (+2/+1) at 1.38 eV; (+1/0) at 1.63 eV; (0/−1) at 1.95 eV; (−1/−4) at 2.61 eV. Not all of that study's levels are settled.", "At a charge of −4, one O atom nearby moves 1.1 Å, and then has 1 La at 2.12 Å. At a charge of −1, with one unpaired electron and 96% of the atoms' spin on two O, one O atom nearby moves 1.2 Å, and then has 1 O at 1.33 Å. At a charge of 0, with two unpaired electrons and 93% of the atoms' spin on two O, one O atom nearby moves 1.2 Å, and then has 1 O at 1.23 Å. At a charge of +1, with one unpaired electron and 81% of the atoms' spin on two O, one O atom nearby moves 1.8 Å, into the empty site, and then has 2 O at 1.33 to 1.39 Å. At a charge of +2, one O atom nearby moves 1.4 Å, into the empty site, and then has 2 O at 1.44 Å, while one other O atom moves 1.1 Å towards the site, and 4 atoms have between them formed 3 O–O bonds of 1.44 Å.", "At a charge of 0, HSE06 leaves a force of 1.8 eV/Å, net of any in the perfect cell, on an atom, so that state might gain up to some tenths of an eV by relaxing.", "The charges +1 and 0 are stable by 0.10 eV at most, which is within this method's error, so they may not all be stable. In such a compound of Ti, HSE06's gap may be too wide as well as too narrow, and the levels' depths err with it."], "on_the_method": {"known_error": "This sort of defect wasn't checked systematically, but donors' levels deeper than 0.1 eV were 0.3 eV from measured ones on average, and anion vacancies' 0.5 eV."}}, "run_times": {"this_property": ["Our DFT code, r²SCAN single point (28 atoms, 36 k-points): 7 s on 16 vCPUs (AMD EPYC).", "Our DFT code, HSE06 single point with band energies (28 atoms, 16 k-points, bands at 2 k-points): 2.2 min on 16 vCPUs (AMD EPYC).", "Our DFT code, r²SCAN single point with band energies (28 atoms, 60 k-points, bands at 4 k-points): 20 s on 4 vCPUs (AMD EPYC 9R45).", "Our DFT code, r²SCAN DFPT Γ-point phonons, permittivity and Born charges with their ground state (28 atoms, 36 k-points, further k-points of its own for the field's response): 93 s on 16 vCPUs (AMD EPYC).", "pydefect, finite-size charge corrections, 69 runs: 2 to 4 s each on 4 vCPUs, summing to 2.6 min.", "Its runs, timed or not, include those on the perfect crystal, and the semilocal search for the defect's structures."]}}